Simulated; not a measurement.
{"formula": "KLaSiS4", "space_group": "P2_1/m", "property": "band gap under pressure", "method": {"name": "r²SCAN+rVV10, from cells of slightly less and more volume with the shape and atoms relaxed, at 0 K", "program": "dft", "known_error": "In our tests of r²SCAN on nine mostly stiff crystals without moments, the gap's dE/d ln V was on average 1.0 eV from the measured one and its dE/dP 7 meV per GPa, though a soft crystal's error per GPa can be many times that."}, "notes": ["The remaining notes are on the crystal's structure and ground state.", "The gap in r²SCAN+rVV10 is typically 20 to 30% too narrow, by our tests."], "values": {"gap_slope_with_pressure_meV_per_GPa": -71.6, "gap_slope_with_log_volume_eV": 1.94, "least_direct_gap_slope_with_log_volume_eV": 2.11, "hydrostatic_bulk_modulus_GPa": 27.2}, "structure": {"cell": {"a": 6.564, "b": 6.571, "c": 8.604, "beta": 107.51}, "sites": [["K", "2e", 0.2218, 0.25, 0.4326], ["La", "2e", 0.267, 0.25, 0.9476], ["Si", "2e", 0.7103, 0.25, 0.8092], ["S", "2e", 0.8898, 0.25, 0.0619], ["S", "2e", 0.906, 0.25, 0.6564], ["S", "4f", 0.5002, 0.0024, 0.2317]], "relaxed_in": "r²SCAN+rVV10", "starting_structure": "a calculated one from the Materials Project"}, "ground_state": {"method": "r²SCAN+rVV10", "program": "dft", "energy_above_hull_meV_per_atom": 0, "band_gap_eV": 2.97, "magnetic_order": "none"}, "notes_on_the_results": {"notes": ["With 2% less and more volume (steps of 0.02 in ln V), and the shape and atoms relaxed, the pressure changes by +0.58 and −0.51 GPa, which is a bulk modulus of 27.2 GPa. Each 1% of volume changes a by 0.28%, b by 0.25% and c by 0.41%, and the angles too.", "The r²SCAN+rVV10 gap changes by −40 meV when squeezed and by +38 meV when stretched, so dE/d ln V is 1.94 eV and dE/dP is −71.6 meV per GPa.", "The least direct gap changes by −43 meV when squeezed and by +42 meV when stretched, so its dE/d ln V is 2.11 eV and its dE/dP is −77.7 meV per GPa."]}, "run_times": {"this_property": ["r²SCAN+rVV10 relaxation in a fixed cell, 9 runs (14 atoms, 120 k-points): from 15 s (3 steps) to 46 s (5 steps) on 16 vCPUs, summing to 3.7 min.", "r²SCAN+rVV10 single point with band energies, 3 runs (14 atoms, bands at 51 k-points): from 9 s to 13 s (both of those: 24 k-points) on 16 vCPUs (AMD EPYC), summing to 32 s.", "Together these used 67 vCPU-minutes."]}}